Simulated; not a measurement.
{"formula": "Ba2SrIn2Sb4", "space_group": "C2/m", "property": "optical response and colour of a metal", "method": {"name": "r²SCAN+rVV10", "program": "dft", "known_error": "In our tests on 21 metals, its reflectance near 633 nm missed the measured one by 4 percentage points in the median, but by 19 to 28 in copper, TiN and AuAl₂, and in an earlier test by 38 in VN."}, "notes": ["The spectrum is that of independent particles, without local fields or spin–orbit coupling. The free electrons' damping isn't calculated, but taken as 0.1 eV. The transitions between bands are smeared by 0.1 eV, and their lifetimes, which would smooth peaks and dips, are left out.", "A reflectance is a flat surface's at normal incidence, and the colour is that of its mirror reflection in daylight. They and ε are means over polarisations. The film is free-standing and has that mean ε, and the sunlight is AM1.5G. The sphere is far smaller than the wavelength, and a value for a range is a mean over photon energy."], "values": {"unscreened_plasma_energy_of_free_electrons_eV": null, "polarisation_of_plasmon_and_onset": "none, as they are those of the mean ε", "lowest_plasmon_eV": null, "interband_onset_eV": null, "reflectance_percent": {"450 nm": 42, "550 nm": 41, "633 nm": 39, "650 nm": 39}, "permittivity_at_633_nm": {"ε1": 14, "ε2": 9.8}, "interband_ε2": {"0.5 eV": 2.4, "0.75 eV": 2.8, "1 eV": 5.8, "1.25 eV": 9.0, "1.5 eV": 8.2, "2 eV": 10, "3 eV": 17, "5 eV": 7.4}, "colour_CIELAB": {"L*": 70, "a*": -1, "b*": -2, "C*": 2}, "sunlight_absorbed_by_an_opaque_piece_percent": 60, "daylight_through_a_10_nm_film_percent": 31, "width_of_hyperbolic_range_eV": 0.0, "absorption_of_a_small_sphere_in_water_um2_per_um3": {"400 to 700 nm": 8.8, "700 to 1350 nm": 2.7}, "mean_interband_ε2_from_800_to_2500_nm": 5.8}, "structure": {"cell": {"a": 17.344, "b": 4.67, "c": 8.231, "beta": 108.44}, "sites": [["Ba", "4i", 0.1276, 0, 0.5574], ["Sr", "2a", 0, 0, 0], ["In", "4i", 0.3338, 0, 0.0125], ["Sb", "4i", 0.2131, 0, 0.2086], ["Sb", "4i", 0.4825, 0, 0.2788]], "relaxed_in": "r²SCAN+rVV10", "starting_structure": "a calculated one from the Alexandria database"}, "ground_state": {"method": "r²SCAN+rVV10", "program": "dft", "energy_above_hull_meV_per_atom": 10, "magnetic_order": "none"}, "notes_on_the_results": {"notes": ["In this method it is a semimetal, whose few free carriers depend on how the Fermi level is smeared. Their plasma energy comes out about 1.0 eV (1.2 along b, 1.0 nearly perpendicular to the ab plane and 0.6 at 4° from a), which is too rough to count as a value, and the plasmon gets none either.", "Up to 8 eV, the mean ε₂ of the transitions between bands has a local peak of 17 at 3.1 eV. It is already over 1 at 0.3 eV, the lowest energy that is looked at, so no onset is given.", "At 633 nm, by axis, ε is 8.0 + 8.9i at 6° from c, 16 + 7.1i along b and 19 + 14i nearly perpendicular to the bc plane. Depending on the polarisation, the reflectance runs from 34 to 45%, a contrast of 11 points.", "The absorption of a small sphere of it in water has no strong, clear peak between 0.5 and 5 eV, but rises to 72 μm² per μm³ by 5 eV. The sphere's plasmon needs ε₁ near −3.5 and a small ε₂.", "From 3.41 eV to 4.03 eV, ε₁ is negative for one polarisation and positive for another, and that is the widest of several such stretches. But to count as hyperbolic it has to be larger in size than ε₂ in both, and no such range is 0.05 eV wide. Within that stretch it comes nearest at 3.56 eV, where ε is −3.2 + 16i at 51° from c and 3.2 + 15i at 33° from a."]}, "run_times": {"this_property": ["r²SCAN+rVV10 single point with independent-particle optics (9 atoms, 192 k-points, 96-point k-mesh for the optics, 158 bands, k·p interpolation between the k-points): 44 s on 16 vCPUs (AMD EPYC)."]}}